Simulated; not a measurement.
{"formula": "BaPdS2", "space_group": "Cmcm", "property": "phonon spectrum", "method": {"name": "harmonic phonons by finite displacements in r²SCAN+rVV10", "program": "The DFT code for the forces and phonopy 4.13 for the dynamical matrices, with our own scripts for the force constants, their interpolation and the sums", "known_error": "In our tests of r²SCAN on insulators without moments, the highest optical frequency at Γ, without any longitudinal shift, was typically 1.3% from the measured one (91 crystals) and the entropy at 298 K 1.2% (62), with nine in ten within about 6 and 4%, but one soft polar mode was 30% too low. Those tests had phonopy's usual interpolation, and not this one, which hasn't been tested against measurement. It's least sure for the softest sound waves, which it can make too stiff or too soft, and so for the displacements, above all in layers, chains or molecules."}, "notes": ["The force constants are from frozen waves at 6 distinct wavevectors, on a superlattice that is at least 11 Å across.", "The LO–TO splitting is from Born charges and ε∞ found by perturbation theory with r²SCAN.", "The sums over the modes are given whether or not the crystal survives to each temperature, and leave out anharmonicity and thermal expansion.", "An instability between the calculated wavevectors could be missed, as could a weak one to a uniform strain.", "The Debye temperature is that of a Debye spectrum with the same mean frequency, and can lie far from the usual one, which rests on the sound waves.", "Wavevectors q are in the reciprocal axes of the conventional cell. After ≡ comes the shortest equivalent one."], "caution": "The crystal's structure or ground state is in some doubt; see the notes after the results.", "structure": {"cell": {"a": 6.782, "b": 10.663, "c": 5.6}, "sites": [["Ba", "4c", 0, 0.3496, 0.25], ["Pd", "4a", 0, 0, 0], ["S", "8g", 0.2374, 0.0965, 0.25]], "relaxed_in": "r²SCAN+rVV10", "starting_structure": "a calculated one from the Materials Project"}, "values": {"has_imaginary_modes": false, "highest_frequency_cm-1": 343, "optical_frequencies_at_gamma_cm-1": [57, 58, 60, 64, 84, 89, 96, 119, 180, 186, 208, 219, 226, 239, 247, 262, 267, 267, 273, 328, 341], "frequencies_at_zone_boundary_cm-1": {"q = (1, 0, 0) ≡ (0, 1, 0)": [34, 46, 58, 61, 68, 83, 83, 93, 102, 123, 132, 189, 192, 215, 220, 242, 247, 257, 264, 264, 265, 280, 333, 343], "q = (1/2, 1/2, 0)": [36, 46, 50, 52, 61, 76, 89, 90, 103, 113, 127, 172, 195, 221, 222, 228, 245, 246, 257, 262, 286, 301, 312, 332], "q = (0, 0, 1/2)": [44, 44, 55, 55, 64, 64, 76, 76, 92, 92, 140, 140, 199, 199, 232, 232, 238, 238, 274, 274, 287, 287, 323, 323], "q = (1/2, 1/2, 1/2)": [47, 47, 56, 56, 78, 78, 95, 95, 102, 102, 128, 128, 211, 211, 237, 237, 245, 245, 274, 274, 284, 284, 307, 307], "q = (1, 0, 1/2) ≡ (0, 1, 1/2)": [55, 55, 69, 69, 74, 74, 77, 77, 116, 116, 134, 134, 208, 208, 231, 231, 251, 251, 272, 272, 284, 284, 323, 323]}, "dispersion_cm-1": {"(ζ, 0, 0)": {"ζ = 0": [0, 0, 0, 57, 58, 64, 84, 89, 96, 105, 119, 180, 186, 208, 219, 226, 239, 247, 262, 267, 267, 304, 328, 341], "ζ = 1/4*": [20, 33, 50, 54, 57, 63, 86, 90, 97, 105, 123, 179, 187, 212, 221, 227, 241, 244, 260, 265, 275, 305, 320, 337], "ζ = 1/2*": [37, 47, 59, 61, 62, 81, 89, 91, 97, 108, 127, 173, 195, 220, 222, 228, 244, 246, 257, 262, 285, 302, 311, 332], "ζ = 3/4*": [36, 56, 59, 65, 69, 79, 86, 92, 99, 124, 125, 182, 193, 218, 222, 235, 247, 252, 261, 263, 273, 289, 325, 338], "ζ = 1": [34, 46, 58, 61, 68, 83, 83, 93, 102, 123, 132, 189, 192, 215, 220, 242, 247, 257, 264, 264, 265, 280, 333, 343]}, "(0, ζ, 0)": {"ζ = 0": [0, 0, 0, 57, 58, 60, 64, 84, 89, 117, 119, 180, 196, 208, 219, 226, 239, 260, 262, 267, 267, 273, 334, 341], "ζ = 1/4*": [13, 21, 34, 58, 60, 63, 64, 88, 90, 118, 120, 181, 195, 209, 218, 228, 240, 260, 262, 265, 267, 275, 334, 342], "ζ = 1/2*": [24, 37, 59, 62, 62, 64, 72, 91, 95, 121, 123, 185, 194, 214, 216, 233, 243, 259, 263, 264, 266, 277, 333, 342], "ζ = 3/4*": [31, 44, 59, 61, 67, 78, 80, 92, 100, 122, 129, 188, 193, 215, 218, 239, 246, 258, 263, 264, 265, 279, 333, 343], "ζ = 1": [34, 46, 58, 61, 68, 83, 83, 93, 102, 123, 132, 189, 192, 215, 220, 242, 247, 257, 264, 264, 265, 280, 333, 343]}, "(0, 0, ζ)": {"ζ = 0": [0, 0, 0, 57, 60, 64, 78, 84, 96, 100, 119, 180, 186, 208, 219, 226, 239, 247, 267, 267, 273, 285, 328, 341], "ζ = 1/8*": [12, 13, 29, 56, 61, 65, 80, 82, 96, 100, 115, 182, 183, 207, 221, 227, 238, 246, 267, 270, 273, 286, 327, 340], "ζ = 1/4*": [23, 26, 50, 54, 65, 66, 76, 89, 95, 103, 103, 173, 188, 206, 224, 230, 237, 245, 270, 274, 276, 287, 324, 334], "ζ = 3/8*": [34, 41, 50, 59, 66, 68, 69, 89, 92, 93, 119, 159, 194, 203, 228, 234, 235, 242, 272, 274, 282, 288, 322, 328], "ζ = 1/2": [44, 44, 55, 55, 64, 64, 76, 76, 92, 92, 140, 140, 199, 199, 232, 232, 238, 238, 274, 274, 287, 287, 323, 323]}}, "density_of_states": {"bin_width_cm-1": 20, "percent_of_modes": [0, 2, 11, 13, 10, 8, 3, 1, 2, 3, 6, 9, 8, 10, 6, 3, 5, 0]}, "mean_frequency_cm-1": 172, "mean_frequency_by_element_cm-1": {"Ba": 78, "Pd": 147, "S": 231}, "debye_temperature_of_the_mean_frequency_K": 330, "widest_gap_cm-1": 0, "zero_point_energy_meV_per_atom": 32.0, "vibrational_free_energy_meV_per_atom": {"50 K": 31, "100 K": 26, "200 K": 5, "298 K": -27, "600 K": -166, "1000 K": -411}, "vibrational_entropy_J_per_K_mol_atoms": {"50 K": 5.3, "100 K": 13.4, "200 K": 26.4, "298 K": 35.4, "600 K": 52.1, "1000 K": 64.7}, "isochoric_heat_capacity_J_per_K_mol_atoms": {"50 K": 8.4, "100 K": 15.4, "200 K": 21.4, "298 K": 23.2, "600 K": 24.5, "1000 K": 24.8}, "isochoric_specific_heat_at_298_K_J_per_g_K": 0.302, "mean_on_site_force_constant_N_per_m": {"Ba": 60, "Pd": 185, "S": 111}, "rms_displacement_along_one_axis_at_298_K_Å": {"Ba": 0.118, "Pd": 0.098, "S": 0.105}, "rms_displacement_along_one_axis_at_0_K_Å": {"Ba": 0.043, "Pd": 0.04, "S": 0.053}, "rms_displacement_by_axis_at_298_K_Å": {"Ba": {"a": 0.12, "b": 0.092, "c": 0.139}, "Pd": {"a": 0.095, "b": 0.109, "c": 0.091}, "S": {"a": 0.095, "b": 0.105, "c": 0.115}}}, "ground_state": {"method": "r²SCAN+rVV10", "program": "dft", "energy_above_hull_meV_per_atom": 15, "magnetic_order": "none"}, "notes_on_the_results": {"notes": ["For the interpolation, each force constant, apart from the dipoles' part, which is summed by Ewald's method, is shared among its pair's periodic images, with weights that fall as the seventh power of their distance, and the shares are then adjusted to meet Born and Huang's conditions of rotational invariance and zero stress. That leaves the modes at the superlattice's own wavevectors as they were calculated.", "The optical frequencies at Γ are without the shift of the longitudinal modes, which takes none above the highest.", "The zone's boundary is listed only where a wave doubles the cell. The softest mode there has 46% of its kinetic energy on Ba, 38% on Pd and 16% on S, and moves the atoms mostly along c.", "The spectrum has no gap wider than 6 cm⁻¹.", "The dispersion's lines are in the reciprocal axes of the conventional cell, and run from Γ up to the wave that doubles the primitive cell. A point with * is interpolated, which is least sure for the lowest branches, and can make a real mode imaginary, or an imaginary one real. At ζ = 0 the longitudinal modes have their shift for that direction.", "The remaining notes are on the crystal's structure and ground state.", "In r²SCAN+rVV10, a gap as narrow as this crystal's is often half the real one, or less."]}, "run_times": {"this_property": ["r²SCAN+rVV10 single point (8 atoms, 256 k-points): 16 s on 4 vCPUs (AMD EPYC).", "r²SCAN+rVV10 single point, 38 runs: from 11 s (8 atoms, 256 k-points) to 38 s (16 atoms, 128 k-points) on 16 vCPUs (AMD EPYC), summing to 16 min.", "r²SCAN DFPT permittivity and Born charges with their ground state (8 atoms, 192 k-points, further k-points of its own for the field's response): 39 s on 16 vCPUs (AMD EPYC).", "phonopy, phonon spectrum and thermal properties from given force constants (8 atoms): 3 s on 4 vCPUs (AMD EPYC).", "phonopy, phonon spectrum and thermal properties from given force constants (8 atoms): 8 s on 1 vCPU (Intel Xeon).", "phonopy, phonon density of states from given force constants (8 atoms): 2 s on 1 vCPU (Intel Xeon).", "phonopy, phonon dispersion from given force constants (8 atoms): 1 s on 1 vCPU (Intel Xeon).", "Together these used 4.5 vCPU-hours."]}}